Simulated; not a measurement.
{"formula": "Rb7N12Se", "space_group": "R-3", "property": "relaxed structure and formation energy", "method": {"name": "r²SCAN", "program": "dft", "known_error": "On compounds other than oxides and halides in our tests, it missed measured formation enthalpies by 0.06 eV per atom and volumes by 1.6% on average. Its competing phases and elements may have used any of our builds. Put on one zero, their energies agreed within 0.13 meV per atom in nine of ten, but about one magnetic run in fifty ended in another state."}, "notes": ["A learned potential took the relaxation's first steps, and DFT finished it. No distortion of lower symmetry was looked for, except any that an order of spins or orbitals brings, so the crystal may be unstable against one.", "The hull is built from a list of measured and predicted phases of these elements, in the same method. Most of those were relaxed by a learned potential and then loosely by DFT, which in a few left the potential's cell as it was.", "The states at the Fermi level are averaged over about 0.1 eV.", "A label such as Rb1 counts that element's sites, in the structure's order.", "The formation energy is relative to bcc Rb, N₂ molecules and trigonal Se.", "Our list of phases has no other structure of this formula, so none was compared.", "r²SCAN makes azides too stable beside N₂. In our tests without dispersion, 11 metal azides all came out below their measured formation enthalpies (Gray and Waddington, 1956, Proc. R. Soc. Lond. A 235, 106), by 0.5 to 1.1 eV for each N₃ group. So an azide can seem stable though the real one would release energy by giving off N₂.", "r²SCAN can give a metal moments that are too large, or that the real one lacks, and can choose the wrong order."], "caution": "Some of these results are doubtful; see the notes after them.", "structure": {"cell": {"a": 14.508, "c": 7.171}, "sites": [["Rb", "3a", 0, 0, 0], ["Rb", "18f", 0.0519, 0.2385, 0.6643], ["N", "18f", 0.0435, 0.2532, 0.2365], ["N", "18f", 0.0467, 0.2392, 0.0779], ["Se", "3b", 0, 0, 0.5]], "relaxed_in": "r²SCAN", "before_relaxation": {"source": "a calculated one from the Alexandria database", "space_group": "R-3", "cell": {"a": 14.899, "c": 7.259}, "sites": [["Rb", "3a", 0, 0, 0], ["Rb", "18f", 0.0537, 0.2376, 0.6599], ["N", "18f", 0.0422, 0.2557, 0.2312], ["N", "18f", 0.0469, 0.241, 0.0735], ["Se", "3b", 0, 0, 0.5]]}}, "values": {"formation_energy_eV_per_atom": -0.311, "energy_above_hull_meV_per_atom": 37, "cohesive_energy_eV_per_atom": 3.57, "band_gap_eV": 0.0, "states_at_fermi_level_per_eV_per_atom": 0.38, "unenhanced_sommerfeld_coefficient_mJ_per_K2_per_mol_of_atoms": 0.9, "density_g_per_cm3": 3.22, "volume_Å3_per_atom": 21.79, "magnetic_order": "ferromagnetic", "kind_of_order_is_decided_in_this_method": false, "net_moment_μB_per_formula_unit": 5.0, "dimensions_of_bonding": 3, "is_polar": false, "nearest_neighbours_Å": {"N–N": 1.16, "Rb–N": 2.97, "Rb–Se": 3.36}, "neighbours": {"Rb1": "6 N at 3.23 Å and 2 Se at 3.59 Å [6 more N at 3.80 Å]", "Rb2": "11 N at 2.97 to 3.68 Å and 1 Se at 3.36 Å [1 more N at 3.72 Å]", "N1": "1 N at 1.16 Å and 6 Rb at 3.07 to 3.52 Å", "N2": "1 N at 1.16 Å and 4 Rb at 2.97 to 3.23 Å", "Se": "8 Rb (6 at 3.36 and 2 at 3.59 Å)"}, "shortest_distances_of_other_pairs_Å": {"Rb–Rb": 3.92}, "lowest_mixture_of_other_formulas": [{"formula": "RbN2", "space_group": "Cmcm", "share_of_atoms": 0.45, "formation_energy_eV_per_atom": -0.19, "structure_is_from": "Alexandria"}, {"formula": "RbN3", "space_group": "I4/mcm", "share_of_atoms": 0.4, "formation_energy_eV_per_atom": -0.183, "structure_is_from": "the Materials Project"}, {"formula": "Rb2Se", "space_group": "Fm-3m", "share_of_atoms": 0.15, "formation_energy_eV_per_atom": -1.261, "structure_is_from": "the Materials Project"}], "energy_above_that_mixture_meV_per_atom": 37}, "notes_on_the_results": {"notes": ["A rougher run with slight opposed spins ended close enough in energy to parallel spins that those may not be the lowest, so the kind of order isn't decided."]}, "run_times": {"relaxation_and_ground_state": ["The learned potential PET-MAD, first guess at the structure, which DFT may not use (20 atoms): 12 s on 4 vCPUs (AMD EPYC).", "r²SCAN single point, 2 runs (20 atoms): 21 s (80 k-points, light settings) and 25 s (28 k-points, spin-polarised) on 4 vCPUs (Intel Xeon).", "r²SCAN single point, 12 runs: from 8 s (20 atoms, 80 k-points, spin-polarised, light settings) to 2.3 min (20 atoms, 640 k-points, spin-polarised) on 16 vCPUs (Intel Xeon), summing to 8.7 min.", "r²SCAN relaxation, 3 runs (20 atoms, 112 k-points): from 30 s (7 steps) to 44 s (spin-polarised, 2 steps) on 16 vCPUs (Intel Xeon), summing to 1.9 min.", "r²SCAN single point with band energies, 2 runs (20 atoms, 640 k-points, spin-polarised): 92 s (bands at 3 k-points) and 1.7 min (bands at 112 k-points) on 16 vCPUs (Intel Xeon).", "Together these used 3.8 vCPU-hours."]}}